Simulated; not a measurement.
{"material": "amorphous Hf₉₁La₉ oxide", "family": "amorphous high-κ oxides", "design": {"base": "Hf", "second": "La", "second_percent": 9, "third": null, "third_percent": 0, "fourth": null, "fourth_percent": 0, "nitrogen": 0}, "nominal_atomic_percent": {"Hf": 30.8, "La": 3.05, "O": 66.16}, "method": "One cell of this glass, which learned potentials quenched from the melt and DFT then relaxed. One cell's values scatter about the glass's. Springs kept the hot anions from pairing. So fast a quench leaves more disorder than a real glass has, and the composition may really crystallise or unmix. VASP then calculated the cells in r²SCAN+rVV10 at one k-point, without spin. A cell counts as relaxed if no force is over 0.15 eV/Å. A learned potential proposes how the ions follow a strain or a field, and directions in which it slides are pinned. That can leave one cell's modulus a fifth too high. The moduli are Voigt's averages, an upper bound. Neighbours are counted within 1.32 times the cation's usual distance to its three nearest anions, and their means are over the cations. The mean bond length averages each kind of bond's median. The formation energy is from the elements' crystals and molecules, whose runs had their own cutoff and k-meshes, with no correction. The electrons' responses are plain r²SCAN's. The spectrum is of independent electrons on a finer mesh, with the empty bands raised by HSE06's shift. Tauc's line is fitted where α is 30,000 to 200,000 per cm, and no gap is given where it ends well below the cells' lowest transitions. The index is at 633 nm, from ε∞ in a finite field, with that spectrum's dispersion.", "check_against_measurements": {"summary": "Against measurements on dense films and bulk glasses of oxides and oxynitrides, this method's mean error, and its root-mean-square error in a change, were: density 1% low and 5% (45 cases); Young's modulus 18% low and 21% (29 cases); index 1% high and 3% (34 cases); dielectric constant κ 3% low and 37% (76 cases); Tauc gap 13% low and 23% (31 cases, and 1 with no value). Over amorphous materials of all sorts, they were 1% high and 2% for 50 bond lengths, and 1% high and 13% for 53 coordination numbers. No formation energy or thermal conductivity was compared.", "properties": {"density": {"bar": "met", "least_change_taken_as_resolved": "12%"}, "Young's modulus": {"bar": "missed, with an error in a change of 21% (23% among films), against a bar of 11% and 64% for predicting no change", "least_change_taken_as_resolved": "26%"}, "refractive index": {"bar": "missed, with an error in a change of 4.1% among films, against a bar of 3.5% and 19% for predicting no change", "least_change_taken_as_resolved": "7%"}, "dielectric constant κ": {"bar": "missed, with an error in a change of 37% (45% among films), against a bar of 15% and 90% for predicting no change", "least_change_taken_as_resolved": "57%"}, "Tauc gap": {"bar": "missed, with an error in a change of 23%, against a bar of 9% and 39% for predicting no change", "least_change_taken_as_resolved": "26%"}, "mean bond length": {"bar": "missed, with an error in a change of 2.7% among films, against a bar of 2% and 22% for predicting no change", "least_change_taken_as_resolved": "4%"}, "mean coordination number": {"bar": "missed, with an error in a change of 13% (15% among films), against a bar of 10% and 69% for predicting no change", "least_change_taken_as_resolved": "17%"}}}, "atoms_in_the_cell": {"Hf": 30, "La": 4, "O": 66}, "density_g_per_cm3": 8.902, "youngs_modulus_gpa": 121.809, "mean_coordination": 6.382, "mean_bond_length_angstrom": 2.15, "formation_energy_ev_per_atom": -3.731, "static_dielectric_constant": 19.201, "refractive_index": 2.069, "tauc_gap_ev": 5.601, "bulk_modulus_gpa": 108.816, "shear_modulus_gpa": 46.371, "electronic_dielectric_constant": 4.159, "hse06_gap_between_levels_at_gamma_ev": 5.584, "failures": [], "structure_from_the_learned_potential": {"cubic_cell_side_angstrom": 10.944, "positions_angstrom": {"Hf": [[3.34, 3.309, 4.428], [1.687, 9.087, 9.298], [9.706, 5.988, 1.691], [5.932, 4.626, 2.101], [5.065, 10.829, 3.378], [2.682, 9.155, 5.181], [0.63, 0.676, 5.831], [7.245, 9.076, 9.37], [2.965, 2.948, 1.149], [1.56, 1.258, 9.646], [10.908, 6.407, 9.492], [0.319, 6.488, 5.274], [6.008, 1.988, 5.901], [0.889, 3.748, 7.314], [9.127, 1.054, 7.779], [9.969, 8.873, 7.382], [3.293, 6.766, 7.637], [10.158, 3.267, 10.835], [0.251, 3.436, 3.847], [4.491, 10.679, 10.709], [7.131, 5.221, 10.033], [1.919, 6.047, 2.004], [7.263, 9.061, 1.928], [7.025, 2.068, 0.473], [4.517, 7.336, 0.069], [6.113, 5.224, 6.305], [4.157, 10.556, 7.416], [9.83, 10.743, 10.898], [8.149, 4.827, 4.229], [10.192, 8.824, 3.444]], "La": [[8.534, 1.045, 3.429], [4.227, 3.462, 8.708], [1.58, 0.128, 2.372], [6.822, 8.507, 5.429]], "O": [[10.541, 8.415, 9.44], [4.611, 3.782, 5.984], [2.93, 8.784, 7.58], [7.202, 3.558, 5.57], [8.278, 9.511, 0.196], [9.226, 3.153, 3.989], [9.219, 5.545, 10.623], [0.089, 4.277, 9.177], [7.753, 6.223, 5.708], [4.382, 1.614, 4.387], [4.979, 6.848, 6.5], [6.126, 0.757, 10.281], [7.988, 5.041, 2.165], [4.357, 6.286, 9.315], [8.319, 9.559, 3.736], [2.523, 4.93, 7.452], [0.464, 6.563, 0.622], [6.36, 4.642, 8.238], [8.897, 10.422, 9.003], [7.364, 1.523, 7.308], [0.602, 10.246, 7.868], [2.51, 0.019, 6.125], [7.265, 7.133, 9.49], [10.023, 8.118, 5.386], [2.462, 4.689, 0.57], [4.69, 9.687, 5.642], [3.456, 1.937, 10.406], [1.077, 2.215, 0.411], [10.335, 10.257, 1.984], [10.662, 4.064, 1.741], [9.953, 5.71, 3.768], [5.772, 8.977, 0.294], [3.234, 8.923, 10.731], [10.574, 2.141, 6.918], [10.911, 4.565, 5.726], [10.368, 1.527, 9.555], [0.731, 7.416, 3.186], [6.098, 6.142, 0.702], [3.249, 9.801, 3.409], [8.189, 3.301, 10.229], [0.017, 1.328, 3.995], [6.616, 0.476, 4.73], [6.741, 2.748, 2.334], [1.844, 7.053, 9.213], [5.794, 8.87, 3.259], [8.921, 7.766, 2.122], [0.93, 10.475, 10.734], [6.092, 5.298, 3.968], [4.742, 1.501, 7.423], [3.615, 6.901, 1.767], [3.019, 10.819, 9.158], [4.127, 3.85, 2.59], [1.816, 4.928, 3.748], [2.093, 2.378, 8.14], [5.753, 3.701, 0.017], [0.835, 9.889, 4.498], [5.456, 9.678, 8.672], [2.017, 2.432, 2.874], [2.158, 7.23, 5.667], [9.655, 10.745, 6.258], [7.984, 8.713, 7.449], [6.729, 0.084, 2.012], [1.679, 2.709, 5.45], [4.022, 0.521, 1.583], [10.724, 6.815, 7.407], [9.055, 1.484, 0.861]]}}, "structure_relaxed_by_dft": {"cubic_cell_side_angstrom": 10.913, "positions_angstrom": {"Hf": [[3.319, 3.33, 4.451], [1.676, 9.054, 9.246], [9.703, 5.994, 1.691], [5.894, 4.632, 2.108], [5.058, 10.836, 3.367], [2.679, 9.122, 5.147], [0.631, 0.661, 5.83], [7.21, 9.076, 9.356], [3.025, 2.873, 1.154], [1.545, 1.252, 9.607], [10.874, 6.374, 9.454], [0.316, 6.429, 5.245], [5.977, 2.007, 5.892], [0.863, 3.744, 7.288], [9.096, 1.045, 7.77], [9.925, 8.84, 7.344], [3.275, 6.755, 7.581], [10.136, 3.257, 10.832], [0.265, 3.403, 3.822], [4.47, 10.679, 10.631], [7.124, 5.213, 10.051], [1.92, 5.949, 1.96], [7.226, 9.029, 1.908], [7.0, 2.042, 0.549], [4.483, 7.323, 0.045], [6.139, 5.216, 6.321], [4.129, 10.548, 7.376], [9.795, 10.72, 10.889], [8.116, 4.794, 4.194], [10.157, 8.772, 3.434]], "La": [[8.526, 1.011, 3.476], [4.191, 3.51, 8.715], [1.566, 0.127, 2.366], [6.791, 8.484, 5.405]], "O": [[10.514, 8.38, 9.374], [4.624, 3.792, 5.986], [2.901, 8.763, 7.519], [7.211, 3.548, 5.569], [8.252, 9.491, 0.199], [9.213, 3.145, 3.909], [9.215, 5.529, 10.598], [0.089, 4.246, 9.162], [7.751, 6.209, 5.683], [4.372, 1.641, 4.386], [4.986, 6.832, 6.494], [6.175, 0.71, 10.276], [7.966, 5.032, 2.12], [4.341, 6.25, 9.265], [8.281, 9.497, 3.724], [2.505, 4.919, 7.383], [0.5, 6.525, 0.576], [6.371, 4.619, 8.253], [8.884, 10.378, 8.977], [7.34, 1.525, 7.288], [0.587, 10.238, 7.807], [2.508, 0.028, 6.087], [7.266, 7.126, 9.501], [10.011, 8.094, 5.373], [2.522, 4.614, 0.517], [4.673, 9.651, 5.619], [3.474, 1.877, 10.338], [1.104, 2.191, 0.434], [10.289, 10.229, 1.988], [10.717, 4.096, 1.751], [9.877, 5.731, 3.767], [5.749, 8.957, 0.286], [3.226, 8.924, 10.67], [10.548, 2.121, 6.921], [10.837, 4.515, 5.685], [10.323, 1.527, 9.555], [0.678, 7.339, 3.089], [6.047, 6.139, 0.703], [3.245, 9.811, 3.384], [8.155, 3.298, 10.276], [0.024, 1.309, 3.986], [6.587, 0.463, 4.745], [6.705, 2.759, 2.407], [1.849, 7.026, 9.168], [5.751, 8.867, 3.228], [8.879, 7.751, 2.078], [0.914, 10.435, 10.684], [6.067, 5.293, 3.979], [4.731, 1.514, 7.42], [3.573, 6.889, 1.741], [2.981, 10.785, 9.084], [4.082, 3.892, 2.613], [1.789, 4.929, 3.785], [2.077, 2.387, 8.115], [5.704, 3.662, 0.077], [0.832, 9.832, 4.475], [5.401, 9.674, 8.673], [2.034, 2.427, 2.881], [2.156, 7.203, 5.618], [9.6, 10.719, 6.23], [7.942, 8.689, 7.434], [6.73, 0.112, 2.009], [1.669, 2.689, 5.453], [4.034, 0.608, 1.57], [10.708, 6.741, 7.365], [9.04, 1.496, 0.909]]}}, "run_times": ["melt and quench on the learned potential PET-MAD-S 1.6 (with VASP's single points, to correct its pressure), 4 runs (98 to 103 atoms): 4,750 to 7,299 s each on 4 vCPUs (AMD EPYC, Intel Xeon).", "r²SCAN+rVV10 relaxation in VASP, 6 runs (98 to 103 atoms): 359 to 876 s each on 16 vCPUs (AMD EPYC, Intel Xeon).", "r²SCAN response to a field in VASP, 4 runs (98 to 103 atoms): 1,762 to 3,526 s each on 16 vCPUs (AMD EPYC).", "r²SCAN+rVV10 force constants in VASP, 4 runs (98 to 103 atoms): 823 to 1,433 s each on 16 vCPUs (AMD EPYC).", "r²SCAN+rVV10 elastic constants in VASP, 6 runs (98 to 103 atoms): 1,041 to 3,872 s each on 16 vCPUs (AMD EPYC, Intel Xeon).", "HSE06 levels in VASP, 4 runs (98 to 103 atoms): 234 to 376 s each on 16 vCPUs (AMD EPYC, Intel Xeon).", "r²SCAN optical spectrum in VASP, 4 runs (98 to 103 atoms): 784 to 1,416 s each on 16 vCPUs (AMD EPYC, Intel Xeon).", "melt and quench on the learned potential PET-MAD-S 1.6, 2 runs (100 atoms): 3,372 to 4,502 s each on 4 vCPUs (Intel Xeon)."]}